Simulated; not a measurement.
{"formula": "ZnSe", "space_group": "F-43m", "property": "point defect", "of": {"defect": "La on Zn's site"}, "method": {"name": "r²SCAN supercell at one k-point, searched from several starting structures in PBEsol, corrected for its size, and set against HSE06's band edges, with the energies of the states that are stable or nearly so from a larger supercell of 128 atoms", "program": "VASP 6.6.1, with our DFT code for the band edges and the permittivity, and pydefect 0.10.1 for the correction", "known_error": "Twenty donors' levels were 0.15 eV from measured ones on average, but the seven deeper than 0.1 eV were 0.4 off and the worst 1.4; formation energies were 0.5 eV off for Schottky and Frenkel pairs, nearly all in halides, and a like calculation of neutral oxygen vacancies was 0.8 eV off; those tests had no larger supercell."}, "notes": ["Charges from +1 to −1 were calculated, in a supercell of 54 atoms whose images lie 12.0 Å apart. There, at one mean-value k-point, away from Γ, VASP relaxed twelve defect structures with PBEsol, and then, with r²SCAN, the best at each charge that the defect held. A relaxation stops, often at its first step in the second functional, once it is predicted to gain under 4 meV more in the first or 8 meV in the second, and that gain is counted. One that runs out of steps may have up to 50 meV left. The size correction (after Kumagai and Oba) uses a static permittivity of 9.5.", "The remaining notes are on the crystal's structure and ground state.", "The gap in r²SCAN is typically 20 to 30% too narrow, by our tests."], "caution": "Some of these results are doubtful; see the notes after them.", "structure": {"cell": {"a": 5.666}, "sites": [["Zn", "4a", 0, 0, 0], ["Se", "4c", 0.25, 0.25, 0.25]], "relaxed_in": "r²SCAN", "starting_structure": "a measured one from the Crystallography Open Database"}, "values": {"host_band_gap_eV": 2.42, "stable_charges": [1, 0], "transition_levels": [{"charges": "+1/0", "above_valence_band_eV": 2.4, "below_conduction_band_eV": 0.02, "kind": "shallow donor"}], "formation_energy_with_fermi_level_at_valence_band_top_eV": {"+1": 0.47, "0": 2.87}, "formation_energy_with_fermi_level_in_mid_gap_eV": 1.68, "growth_for_these_energies": {"favours_the_defect": "most", "chemical_potentials_from_elements_at_0_K_eV": {"La": -3.33, "Zn": -0.01}, "in_equilibrium_with": ["solid La₂Se₃ (structure by analogy)", "solid LaZn₁₃ from the Materials Project"]}}, "ground_state": {"method": "r²SCAN", "program": "our DFT code", "energy_above_hull_meV_per_atom": 0, "magnetic_order": "none"}, "notes_on_the_results": {"notes": ["Aligned by the mean electrostatic potential, HSE06's valence-band top lies 0.33 eV below r²SCAN's, and its conduction-band bottom 0.22 eV above r²SCAN's, whose gap is 1.86 eV with the supercell's settings. Unless it is said below, a deep level stays put while those edges move, so its depth changes by that edge's shift.", "With r²SCAN, VASP also relaxed the states that are stable or nearly so in a larger supercell, of 128 atoms whose images lie 16.0 Å apart, and corrected them likewise. That changed their energies by −0.01 eV at +1. The results include those changes, while the structures and any other state's energy are the first cell's. Counting from the valence-band top, the first cell alone gave (+1/0) shallow, about 0.021 eV from the conduction-band bottom by a hydrogen-like model.", "The level (+1/0) is shallow: no deeper state of its electron was found by a search that began in PBEsol, and a hydrogen-like model with a calculated band mass of 0.14 free-electron masses binds it by roughly 0.021 eV.", "At a charge of +1, it has 4 Se at 2.78 to 3.07 Å, where Zn had 4 Se at 2.45 Å, and lies 1.0 Å off the site.", "Where La has a partly filled d or f shell, its levels are less sure, since r²SCAN misplaces such a shell. At a charge of −1 the extra electrons spread widely from each of the search's usual starting structures that settled in PBEsol, whose conduction band lies too low. So four distorted starting structures were relaxed again at a k-point where that band lies 0.85 eV higher. The lowest structure that kept those electrons localised was relaxed in r²SCAN at the usual k-point, and kept them there too.", "With the Fermi level at the valence-band top, the formation energy is 6.18 eV at a charge of −1. By these runs that charge is never stable, and in a larger cell the defect may not keep it.", "The supercell's shape and volume were held, and the strain around this La reaches its images, so the formation energies may be too high or too low.", "Only the nearest neighbours are listed, so longer bonds may be left out. HSE06 often makes so wide a gap too narrow, by a few tenths of an eV or, in the widest, by over 2 eV, so levels may lie further from one edge or both than is given, and one just inside the true gap may be missed. The edges' error also passes into the formation energies of charged states, and of those with a shallow or localised carrier.", "The functionals r²SCAN, HSE06 and DD-RSH-CAM agree that this defect can turn positive (a donor level), and that it is stable at a charge of +1 and 0. A level counts here however deep it is, and needn't dope the crystal. The one level that can be compared is (+1/0): r²SCAN, HSE06 and DD-RSH-CAM make it shallow by the same hydrogen-like model, and differ by under 1% of the gap. These results aren't independent: each hybrid starts from r²SCAN's structures and spins and tries no other charge, and r²SCAN takes HSE06's band edges.", "Across a series of dopants on Zn's site in this crystal, r²SCAN, HSE06 and DD-RSH-CAM mostly agree on the trend of the levels that all three give as values. Among 9 dopants, 42 pairs of those levels have the same charges and lie at least 5% of the gap apart in some functional, and all three put 40 of these pairs in the same order. That leaves out any level that one of them doesn't settle, on which they may agree less. On whether a dopant can turn positive, negative, both or neither anywhere in the gap, they agree for 8 of the 11 whose stable charges all three give."]}, "run_times": {"this_property": ["Our DFT code, r²SCAN single point (2 atoms, 6×6×6 k-mesh): 4 s on 4 vCPUs (Intel Xeon).", "Our DFT code, HSE06 single point (2 atoms, 6×6×6 k-mesh): 4 s on 16 vCPUs (Intel Xeon).", "Our DFT code, r²SCAN single point with band energies (2 atoms, 7×7×7 k-mesh, bands at 4 k-points): 4 s on 4 vCPUs (Intel Xeon).", "Our DFT code, r²SCAN DFPT Γ-point phonons, permittivity and Born charges with their ground state (2 atoms, 7×7×7 k-mesh, 10×10×10 k-mesh for the density and further k-points of its own for the field's response): 21 s on 4 vCPUs (Intel Xeon).", "pydefect, finite-size charge corrections, 16 runs: 2 to 3 s each on 4 vCPUs (AMD EPYC), summing to 36 s.", "Its runs, timed or not, include those on the perfect crystal, and any on an element, but not those behind its hull of competing phases."]}}